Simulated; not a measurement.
{"formula": "Y6Al2Bi", "space_group": "Immm", "property": "electric field gradients and quadrupole couplings", "method": {"name": "r²SCAN", "program": "dft", "known_error": "In our tests on 74 crystals, none a known magnet or with a U, 83 quadrupole couplings lay typically 10% from the measured ones, but small ones can be far off, and in four salts with nearly degenerate d orbitals Fe's Mössbauer splittings were mostly 1.6 to 3 times too large."}, "notes": ["The gradients are for atoms at rest. Vzz is the tensor's principal value of largest size. A coupling is the size of eQVzz/h, for the isotope's tabulated quadrupole moment Q (Stone, IAEA, INDC(NDS)-0833, 2021, and for Bi arXiv:2503.19488). A site's number counts its element's sites in the structure's order. The gradients are calculated with harder PAW data than usual, which can change the gradients at elements other than Bi by about a tenth.", "Spin–orbit coupling is left out, which can move the gradients at and beside Bi. In our tests it moved some heavy elements' by next to nothing, and Bi's in Bi₂Se₃ by over half.", "The gradients are those of the magnetic state, whose order, uneven filling of the orbitals or slight distortion can give a site a gradient or an asymmetry that the structure's symmetry forbids. Where it makes a site's atoms differ, the largest is given. An NQR line leaves out the hyperfine field of that order, which would split it.", "The remaining notes are on the crystal's structure and ground state.", "r²SCAN can give a metal moments that are too large, or that the real one lacks, and can choose the wrong order."], "caution": "Some of these results are doubtful; see the notes after them.", "values": {"sites": {"Y1": {"Vzz_1e21_V_per_m2": -2.57, "asymmetry": 0.68}, "Y2": {"Vzz_1e21_V_per_m2": 2.47, "asymmetry": 0.41}, "Y3": {"Vzz_1e21_V_per_m2": 8.26, "asymmetry": 0.98}, "Al1": {"Vzz_1e21_V_per_m2": 2.91, "asymmetry": 0.25, "isotope": "27Al", "quadrupole_coupling_size_MHz": 10.3, "highest_NQR_line_MHz": 3.06}, "Al2": {"Vzz_1e21_V_per_m2": -0.47, "asymmetry": 0.79, "isotope": "27Al", "quadrupole_coupling_size_MHz": 1.67, "highest_NQR_line_MHz": 0.456}, "Bi1": {"Vzz_1e21_V_per_m2": 10.7, "asymmetry": 0.37, "Vzz_axis": "along a (towards a neighbouring Al)", "isotope": "209Bi", "quadrupole_coupling_size_MHz": 110, "highest_NQR_line_MHz": 18.1}, "Bi2": {"Vzz_1e21_V_per_m2": -6.92, "asymmetry": 0.09, "Vzz_axis": "along c", "isotope": "209Bi", "quadrupole_coupling_size_MHz": 70.6, "highest_NQR_line_MHz": 11.8}}}, "structure": {"cell": {"a": 9.603, "b": 9.743, "c": 11.062}, "sites": [["Y", "8l", 0, 0.2002, 0.1777], ["Y", "8m", 0.3006, 0, 0.2405], ["Y", "8n", 0.3103, 0.2837, 0], ["Al", "4e", 0.1431, 0, 0], ["Al", "4i", 0, 0, 0.3819], ["Bi", "2b", 0, 0.5, 0.5], ["Bi", "2d", 0.5, 0, 0.5]], "relaxed_in": "r²SCAN", "starting_structure": "a calculated one from the Alexandria database"}, "ground_state": {"method": "r²SCAN", "program": "dft", "energy_above_hull_meV_per_atom": 61, "magnetic_order": "antiferromagnetic"}, "notes_on_the_results": {"notes": ["By Löwdin's projections, Bi1's p orbital along the axis of Vzz holds 1.14 electrons, and the two across it 1.27 each on average; Bi2's p orbital along the axis of Vzz holds 1.28 electrons, and the two across it 1.26 each on average. These counts move charge from anions to cations, so they compare only between sites with like neighbours, and to about 0.03 electron. In our tests an imbalance of under 0.2 electron followed the gradient poorly.", "At Y1, Y2, Y3, Al1 and Al2, a coarser mesh of k-points may change the gradient by up to a quarter, or by 0.04 × 10²¹ V/m² where it is small.", "Where the asymmetry is near 1, Vzz's sign and axis say little."]}, "run_times": {"this_property": ["r²SCAN single point with electric field gradients, 2 runs (36 atoms, spin-polarised, 800 eV cutoff): 5.1 min (54 k-points) and 14 min (96 k-points) on 16 vCPUs (Intel Xeon).", "r²SCAN single point (36 atoms, 96 k-points, spin-polarised): 6.9 min on 16 vCPUs (Intel Xeon).", "Together these used 6.8 vCPU-hours."]}}